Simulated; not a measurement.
{"material": "amorphous Ge₂₀Se₄₈S₃₂", "family": "selector and phase-change alloys", "design": {"base": "Se", "second": "S", "second_percent": 32, "third": "Ge", "third_percent": 20, "fourth": null, "fourth_percent": 0}, "nominal_atomic_percent": {"Ge": 20.0, "S": 32.0, "Se": 48.0}, "method": "One cell of this glass, which learned potentials quenched from the melt and DFT then relaxed. One cell's values scatter about the glass's. The melts were cooled under a load, which was chosen to bring six trial glasses near their measured densities. So fast a quench leaves more disorder than a real glass has, and the composition may really crystallise or unmix. VASP then calculated the cells in r²SCAN+rVV10 at one k-point, without spin. A cell counts as relaxed if no force is over 0.15 eV/Å. A learned potential proposes how the ions follow a strain or a field, and directions in which it slides are pinned. That can leave one cell's modulus a fifth too high. The moduli are Voigt's averages, an upper bound. Neighbours are counted within 0.4 Å of the sum of their covalent radii but not across four-membered rings, and their means are over the atoms. The mean bond length averages each kind of bond's median. The formation energy is from the elements' crystals and molecules, whose runs had their own cutoff and k-meshes, with no correction. The electrons' responses are plain r²SCAN's. The spectrum is of independent electrons on a finer mesh, with the empty bands raised by HSE06's shift. Tauc's line is fitted where α is 100,000 to 400,000 per cm. The index is at 1550 nm, from that spectrum alone. The index leaves out the defects' absorption, below the Tauc gap or under 0.25 eV in r²SCAN. A nearly gapless cell's index can be a fifth from the others'.", "check_against_measurements": {"summary": "Against measurements on chalcogenide films and glasses, this method's mean error, and its root-mean-square error in a change, were: density 3% low and 4% (32 cases, and 1 with no value); Young's modulus 14% low and 20% (32 cases); index 7% high and 11% (18 cases); dielectric constant κ 4% high and 24% (8 cases, and 2 with no value); Tauc gap 22% low and 29% (27 cases). Over amorphous materials of all sorts, they were 1% high and 2% for 50 bond lengths, and 1% high and 13% for 53 coordination numbers. Between like materials the Tauc gap did no better than predicting no change. There were too few cases to judge dielectric constant κ. No formation energy or thermal conductivity was compared.", "properties": {"density": {"bar": "met", "least_change_taken_as_resolved": "10%"}, "Young's modulus": {"bar": "missed, with an error in a change of 20%, against a bar of 13% and 44% for predicting no change", "least_change_taken_as_resolved": "22%"}, "refractive index": {"bar": "missed, with an error in a change of 11%, against a bar of 3.5% and 22% for predicting no change", "least_change_taken_as_resolved": "13%"}, "mean bond length": {"bar": "missed, with an error in a change of 2.7% among films, against a bar of 2% and 22% for predicting no change", "least_change_taken_as_resolved": "4%"}, "mean coordination number": {"bar": "missed, with an error in a change of 13% (15% among films), against a bar of 10% and 69% for predicting no change", "least_change_taken_as_resolved": "17%"}}, "failed": {"Tauc gap, between like materials": "an error in a change of 29%, against a bar of 9% and 24% for predicting no change"}}, "atoms_in_the_cell": {"Ge": 20, "S": 32, "Se": 48}, "density_g_per_cm3": 3.692, "youngs_modulus_gpa": 14.84, "mean_coordination": 2.38, "mean_bond_length_angstrom": 2.299, "formation_energy_ev_per_atom": -0.099, "refractive_index": 2.442, "tauc_gap_ev": 1.694, "bulk_modulus_gpa": 13.214, "shear_modulus_gpa": 5.652, "hse06_gap_between_levels_at_gamma_ev": 0.562, "failures": ["It gave no response to a field. Its gap in r²SCAN is under 0.25 eV, which is too narrow for a finite field."], "structure_from_the_learned_potential": {"cubic_cell_side_angstrom": 14.088, "positions_angstrom": {"Ge": [[0.186, 6.847, 0.342], [4.868, 7.316, 6.097], [7.257, 9.664, 6.519], [9.695, 4.409, 7.052], [4.889, 1.449, 0.432], [0.404, 3.636, 9.145], [2.089, 11.143, 10.516], [4.45, 10.531, 4.507], [10.32, 6.508, 4.01], [9.405, 9.445, 12.21], [9.259, 4.565, 2.039], [7.588, 1.68, 6.434], [6.58, 8.628, 12.971], [8.737, 13.923, 8.362], [7.722, 3.171, 14.003], [1.869, 0.725, 1.816], [1.11, 12.297, 3.931], [11.255, 2.09, 9.284], [0.316, 6.287, 7.206], [1.692, 9.735, 13.139]], "S": [[3.901, 1.458, 2.427], [13.546, 3.861, 13.453], [6.78, 0.585, 12.178], [4.286, 10.87, 10.157], [8.267, 2.006, 12.175], [5.236, 10.315, 13.636], [9.092, 0.03, 6.161], [7.507, 1.654, 8.673], [4.32, 1.89, 7.167], [2.183, 6.073, 13.663], [12.659, 13.707, 12.46], [1.725, 12.58, 1.795], [1.509, 1.544, 13.875], [5.539, 3.542, 14.087], [13.3, 5.519, 9.017], [5.548, 6.647, 12.997], [8.252, 6.182, 3.195], [8.076, 3.72, 5.674], [0.006, 9.094, 0.391], [8.509, 11.815, 2.147], [8.984, 4.99, 13.94], [5.111, 12.608, 10.792], [3.216, 8.355, 7.233], [12.003, 10.048, 8.637], [11.283, 4.778, 2.959], [0.145, 6.218, 2.501], [1.655, 11.903, 12.585], [10.562, 14.077, 9.623], [11.276, 8.328, 11.68], [13.69, 8.151, 6.234], [8.902, 10.636, 7.666], [4.369, 5.147, 5.885]], "Se": [[5.14, 8.301, 3.925], [1.705, 0.183, 5.103], [3.314, 0.667, 12.937], [11.966, 11.73, 13.045], [12.497, 2.486, 0.727], [9.801, 11.763, 12.002], [12.492, 5.788, 13.271], [6.792, 7.524, 7.448], [8.869, 4.944, 9.244], [2.306, 3.776, 10.733], [11.295, 8.524, 3.231], [1.937, 5.966, 11.467], [5.06, 4.818, 3.808], [7.18, 12.76, 3.706], [0.176, 4.594, 5.587], [8.568, 8.674, 0.2], [7.646, 11.915, 9.038], [5.094, 12.13, 2.85], [10.503, 3.938, 10.599], [6.661, 13.946, 0.181], [2.197, 6.851, 2.982], [5.36, 11.11, 6.615], [1.321, 3.097, 6.999], [5.491, 1.063, 5.54], [11.278, 1.157, 13.283], [5.11, 6.473, 10.777], [2.087, 10.305, 4.705], [3.044, 4.604, 2.707], [0.439, 1.446, 3.562], [14.029, 9.507, 7.942], [7.537, 8.994, 10.833], [11.048, 8.259, 9.483], [10.164, 13.273, 1.972], [2.233, 0.319, 9.531], [12.081, 11.964, 2.06], [1.323, 8.921, 10.931], [8.407, 2.37, 2.06], [10.487, 6.523, 6.36], [3.559, 9.29, 0.508], [12.886, 11.914, 4.336], [5.291, 4.374, 10.15], [4.493, 0.265, 8.989], [11.396, 2.768, 7.043], [13.418, 1.818, 10.184], [2.482, 6.539, 8.213], [8.072, 9.304, 4.342], [10.339, 9.92, 4.853], [1.123, 12.449, 8.777]]}}, "structure_relaxed_by_dft": {"cubic_cell_side_angstrom": 14.128, "positions_angstrom": {"Ge": [[0.132, 6.89, 0.33], [4.87, 7.352, 6.086], [7.258, 9.697, 6.537], [9.744, 4.409, 7.015], [4.891, 1.455, 0.41], [0.409, 3.659, 9.175], [2.238, 11.09, 10.537], [4.448, 10.551, 4.517], [10.358, 6.549, 3.986], [9.418, 9.503, 12.239], [9.289, 4.598, 1.989], [7.605, 1.681, 6.429], [6.568, 8.679, 12.971], [8.76, 13.957, 8.377], [7.779, 3.175, 13.955], [1.861, 0.725, 1.801], [1.111, 12.362, 3.939], [11.282, 2.092, 9.286], [0.383, 6.295, 7.198], [1.69, 9.744, 13.185]], "S": [[3.9, 1.477, 2.406], [13.662, 3.882, 13.576], [6.814, 0.52, 12.24], [4.424, 10.772, 10.204], [8.346, 1.89, 12.203], [5.212, 10.323, 13.728], [9.119, 0.011, 6.173], [7.538, 1.674, 8.676], [4.42, 1.953, 7.327], [2.176, 6.21, 13.644], [12.645, 13.794, 12.523], [1.695, 12.614, 1.783], [1.51, 1.536, 13.878], [5.591, 3.54, 14.056], [13.384, 5.561, 9.034], [5.561, 6.655, 13.008], [8.285, 6.193, 3.193], [8.124, 3.717, 5.636], [14.077, 9.14, 0.358], [8.471, 11.924, 2.292], [9.002, 5.03, 13.92], [5.193, 12.521, 10.916], [3.294, 8.408, 7.343], [11.942, 9.958, 8.597], [11.334, 4.858, 2.87], [0.135, 6.269, 2.494], [1.807, 11.902, 12.598], [10.613, 14.103, 9.613], [11.303, 8.369, 11.737], [13.781, 8.171, 6.246], [8.898, 10.66, 7.713], [4.416, 5.161, 5.869]], "Se": [[5.13, 8.328, 3.888], [1.713, 0.219, 5.118], [3.332, 0.727, 12.902], [11.969, 11.804, 13.073], [12.633, 2.518, 0.843], [9.823, 11.813, 11.975], [12.533, 5.774, 13.268], [6.823, 7.523, 7.422], [8.861, 4.916, 9.199], [2.221, 3.746, 10.949], [11.275, 8.601, 3.236], [1.842, 6.027, 11.478], [5.09, 4.869, 3.773], [7.132, 12.835, 3.904], [0.284, 4.561, 5.61], [8.534, 8.772, 0.2], [7.645, 11.966, 9.083], [5.064, 12.259, 2.971], [10.504, 3.949, 10.561], [6.641, 13.967, 0.226], [2.188, 6.942, 2.936], [5.3, 11.053, 6.67], [1.494, 3.18, 7.09], [5.45, 1.133, 5.587], [11.351, 1.216, 13.475], [4.993, 6.486, 10.817], [2.083, 10.357, 4.719], [3.089, 4.717, 2.624], [0.438, 1.469, 3.561], [14.009, 9.525, 7.974], [7.578, 9.002, 10.831], [11.04, 8.192, 9.556], [10.154, 13.322, 2.022], [2.303, 0.225, 9.543], [12.028, 11.939, 2.166], [1.279, 8.923, 10.982], [8.48, 2.37, 1.961], [10.58, 6.515, 6.338], [3.55, 9.253, 0.523], [12.928, 11.933, 4.392], [5.031, 4.37, 10.201], [4.578, 0.23, 9.031], [11.46, 2.776, 7.047], [13.438, 1.871, 10.263], [2.527, 6.552, 8.228], [8.042, 9.332, 4.331], [10.305, 9.947, 4.901], [1.287, 12.348, 8.738]]}}, "run_times": ["melt and quench on a learned NEP in LAMMPS, and an anneal on PET-MAD-S 1.6, 6 runs (100 atoms): 1,119 to 1,167 s each on 4 vCPUs (AMD EPYC).", "r²SCAN+rVV10 relaxation in VASP, 6 runs (100 atoms): 369 to 3,412 s each on 16 vCPUs (AMD EPYC, Intel Xeon).", "r²SCAN response to a field in VASP, with no result: 72 s on 16 vCPUs (Intel Xeon).", "r²SCAN+rVV10 elastic constants in VASP, 5 runs (100 atoms): 744 to 1,373 s each on 16 vCPUs (AMD EPYC).", "HSE06 levels in VASP, 3 runs (100 atoms): 134 to 218 s each on 16 vCPUs (AMD EPYC, Intel Xeon).", "r²SCAN optical spectrum in VASP, 3 runs (100 atoms): 627 to 694 s each on 16 vCPUs (AMD EPYC).", "r²SCAN response to a field in VASP, 2 runs (100 atoms): 1,980 to 3,710 s each on 16 vCPUs (AMD EPYC).", "r²SCAN+rVV10 force constants in VASP, 2 runs (100 atoms): 495 to 672 s each on 16 vCPUs (AMD EPYC, Intel Xeon)."]}